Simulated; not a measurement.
{"step": "SiBr3Cl* → SiBr3* + Cl*", "face": "NbSi₂(10-12)", "about": "Part of a network of reactions for the thermal atomic layer deposition of NbSi2 on itself. The slab was cut from the crystal at rev-vdW-DF2's lattice (a = 4.810, c = 6.607 Å), and is 7.6 Å thick, with its lowest 52% of atoms held and Si outermost. In rev-vdW-DF2 it had the lowest surface energy, by only 1 to 3%, of 24 endings of 6 low-index faces that aren't polar, each in its smallest cell, at chemical potentials midway between those of the film's equilibria with its two neighbouring solids. In rev-vdW-DF2's tests of this slab with Cl, CO and an adatom, a finer k-mesh than the energies' moved an energy of adsorption by up to 0.006 eV (0.5%), a wider cell (where the site was the same) by 0.01 eV (1.0%), and more held layers by 0.03 eV (2.5%), where the percentages are of those energies' mean size.", "method": "Plane-wave PAW DFT in our DFT code. rev-vdW-DF2 made the structures and vibrations, from starts that learned potentials proposed, and r²SCAN+rVV10, optB88-vdW and RPBE are single points on those structures. optB88-vdW is close kin to rev-vdW-DF2, so their agreement shows little, and RPBE has no dispersion, so it binds large fragments too weakly. A star marks what is adsorbed. Each fragment is alone in its cell on a clean face, where a film that grows is crowded and rough. Energies are electronic, with no zero-point energy unless they say so. The slab is Nb27Si60, with its lowest 45 atoms held, in a cell of 1.53 nm² by 27.5 Å, with a dipole correction. Its k-mesh is 2×2 shifted for structures and 3×3 shifted for energies, which are extrapolated from a Gaussian smearing of 0.2 eV. Each energy had a search for lower electronic states. rev-vdW-DF2's also tested for a magnet, and the other methods have spin only where it found one. Wavenumbers are with the slab held still, so by the reduced mass the stretch of a bond to one of its atoms is too low, by up to about half where that atom is much the lighter. Reactants and products are each at their lowest found, and apart, from runs that aren't among those timed here. For a metal complex that any cycle doses, a whole silane, H2, O2, O3 and N2O, that is only among the forms in which it lands from the gas. Free molecules and solids were relaxed in rev-vdW-DF2 too, in cells and meshes of their own, and each method has one cutoff for them and the slab. Atoms count as bonded within 1.22 times the sum of their covalent radii plus 0.1 Å, and hollows of different stacking aren't told apart.", "search": "The learned potential PET-MAD began 36 scans and 80 guesses with the bonds half made, and refined the lowest. Another learned potential climbed from 32 copies of the lowest tops. DFT tried 4 of the lowest paths, and a lower one may exist. Moves between sites and conformers are taken to be faster than the step. One calculator jumped between all these structures, which is the likely cause of any warning on its trajectory's energy.", "known_errors": ["Against 15 barriers of small molecules on Ru, Rh, Ir and NiAl, derived from measurements (three are those of functionals that match molecular beams, one of them RPBE), the mean absolute error was 0.41 eV (46% of the mean size) in rev-vdW-DF2, 0.50 (55%) in r²SCAN+rVV10, 0.35 (39%) in optB88-vdW and 0.16 (18%) in RPBE. On average rev-vdW-DF2 put the 7 from the gas 0.56 eV (77%) too low, the 5 splittings on the surface 0.29 eV (31%) too low and the 3 recombinations 0.28 eV (22%) too high. In rev-vdW-DF2, 29 differences between them of over 0.2 eV (0.87 on average) were 58% off, and 86% had the right sign. So rev-vdW-DF2 missed our pass mark (0.2 eV and 25%, with differences under 50% off and 85% right in sign). RPBE met it. Trends between faces are barely tested. No measured case had a halogen, a precursor or a large ligand, or was on Mo or a silicide.", "A random 162 steps were searched again on PET-MAD alone, about three times as hard and from another seed. In rev-vdW-DF2 its top was over 0.1 eV lower (about 14% of a typical barrier) in 24, and that much higher in 11. Only 10 of the lower ones were converged saddles that lead to the products, and those were at most 0.5 eV lower.", "As a test of the program alone, VASP made r²SCAN+rVV10 single points on the same structures for 1099 steps of smaller fragments without spin. Its barriers differed from our DFT code's by a mean 0.004 eV (0.6% of their mean size), and by at most 0.03."], "outcome": "On the lowest proposed path DFT couldn't converge this step's saddle, so the barrier is only an estimate, which may be too high or too low. The top is no stationary point: DFT relaxed it with its reacting coordinates held where PET-MAD's path was highest, and with springs on any other bond within the adsorbate that was about to part. Its distances from the slab were held too, as a first relaxation slid away from that point or was otherwise unsound. ", "reaction_energy_eV": {"rev-vdW-DF2": -1.4, "r²SCAN+rVV10": -1.32, "optB88-vdW": -1.26, "RPBE": -0.83, "range": "0.57 eV, 47% of their mean size (0.14 eV without RPBE)", "signs": "agree"}, "in_rev-vdW-DF2": {"apart": {"SiBr3Cl*": "no bond to the slab", "SiBr3*": "Si to 1 Nb; Br to 1 Nb", "Cl*": "Cl to 1 Nb and 1 Si"}, "at_the_top": {"bonds_to_the_slab_Å": {"Br4–Nb(s)": [2.87]}, "own_bonds_Å": {"Cl1–Si2": 2.13, "Si2–Br3": 2.2, "Si2–Br4": 2.26, "Si2–Br5": 2.2}, "bader_charge_e": -0.07, "bader_charges_e": {"Cl1": -0.7, "Si2": 2.46, "Br3": -0.62, "Br4": -0.61, "Br5": -0.61}, "work_function_eV": {"clean": 4.98, "with_it": 4.58}, "d_band_centre_of_the_bonded_atoms_when_clean_eV": 0.64, "largest_move_of_a_slab_atom_Å": 0.12, "wavenumbers_cm-1": "11 16 31 39 46 58 91 109 125 137 156 234 428 448 471"}}, "notes": ["SiBr3Cl* is taken as it lands from the gas, with no full bond from its Si to the slab. A form with one may be much lower, and may be the one in which it lands on another face.", "In RPBE the reactant lies above the free molecule at this structure, so that method's rates here mean little."], "run_times": ["a search for a fragment's poses with the learned potential PET-MAD (92 atoms): 484 s on 16 vCPUs (AMD EPYC).", "a search for a step's saddles with the learned potential PET-MAD (92 atoms): 4,826 s on 16 vCPUs (Intel Xeon).", "rev-vdW-DF2 search for a saddle and its ends in our DFT code, with the learned potential PET-MAD choosing the steps (92 atoms): 6,877 s on 16 vCPUs (Intel Xeon).", "rev-vdW-DF2 relaxation of a slab in our DFT code (87 atoms): 33 s on 16 vCPUs (AMD EPYC).", "rev-vdW-DF2 single point on a slab in our DFT code, with a search for lower electronic states, 3 runs (87 to 92 atoms): 26 to 355 s each on 16 vCPUs (AMD EPYC).", "r²SCAN+rVV10 single point on a slab in our DFT code, with a search for lower electronic states, 2 runs (87 to 92 atoms): 167 to 325 s each on 16 vCPUs (AMD EPYC).", "optB88-vdW single point on a slab in our DFT code, with a search for lower electronic states, 2 runs (87 to 92 atoms): 47 to 63 s each on 16 vCPUs (AMD EPYC).", "RPBE single point on a slab in our DFT code, with a search for lower electronic states, 2 runs (87 to 92 atoms): 38 to 49 s each on 16 vCPUs (AMD EPYC).", "searches for saddles and their ends with a learned potential, and not DFT (92 atoms): 14 s on one shared H100.", "rev-vdW-DF2 relaxation of a held top in our DFT code, with the learned potential PET-MAD choosing the steps (92 atoms): 86 s on 16 vCPUs (AMD EPYC).", "rev-vdW-DF2 force constants of an adsorbate by finite differences in our DFT code (92 atoms): 467 s on 16 vCPUs (AMD EPYC)."]}